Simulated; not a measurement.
{"property": "energy of a planar fault", "host": "TiSi2", "host_structure": "C54", "fault": "stacking fault on (0 0 1), with a shift of 1/4[1 1 0]", "series": ["The stacking fault on (0 0 1), with a shift of 1/4[1 1 0] in C54 crystals", "Planar faults in C54 TiSi2"], "definition": "The energy is the excess over the perfect crystal, for each unit of the fault's area.", "method": "r²SCAN, with plane waves and PAW, in a periodic cell of 36 atoms with no vacuum, and one fault in its 26 Å. The learned potential PET-MAD relaxed 4 shaken starts, and 4 in cells doubled in the plane. r²SCAN relaxed the ideal structure, the potential's lowest and a shake of the best, with the atoms and the cell's third vector free. No atom was added or removed. The plane waves faded out smoothly about a cutoff of 360 eV, with Gaussian smearing of 0.2 eV, and energies are taken to zero width. It was relaxed on 9×9×2 (generalised) k-points, and its energy is on 17×17×3 (generalised). The DFT code's search for lower electronic states ran on each final structure, on the coarser mesh, and included magnetic ones. PBEsol, RPBE and LDA repeated it as single points on r²SCAN's structures, at 330, 330 and 330 eV. The structures were scaled by 0.996 for PBEsol, 1.011 for RPBE and 0.989 for LDA, which brings the pure host to that functional's own volume. There is no spin–orbit coupling, and no vibration or temperature. Neighbours are listed out to 3.07 Å, or to 1.22 times the nearest one's distance if that is more.", "known_errors": "This method missed its check against measurements. On 15 faults in eight ordered metals the median error was 41% (57 mJ/m²), 13 were too high, seven of them twofold or more, and only 52 of 75 pairs were in the right order. Cells half as long again moved 14 faults' energies by 1.2 mJ/m² (0.5%) on average, and at most by 9 (2.5%). A search with about three times the starts changed none of 19 boundaries drawn at random. A metal's expansion is an estimate, corrected by the finer mesh's stress and a guessed stiffness, and can differ by 0.05 Å from its relaxed structure's.", "fault_energy_mJ_per_m2": {"r2SCAN": 186, "PBEsol": 183, "RPBE": 164, "LDA": 197}, "agreement": "The methods agree on the sign. They span 33, or 18% of their mean size.", "at_the_fault_r2SCAN": {"energy_for_each_cell_of_the_plane_meV": 227.9, "area_of_that_cell_ang2": 19.66, "on_the_coarser_mesh_mJ_per_m2": 189, "expansion_along_the_normal_ang": 0.08, "nearest_inequivalent_atoms": [{"element": "Si", "height_ang": 1.06, "neighbours_ang": "1 Si at 2.511, 1 Si at 2.549, 1 Ti at 2.569, 1 Ti at 2.574, 1 Si at 2.658, 1 Ti at 2.710, 1 Ti at 2.740, 1 Si at 2.751, 1 Ti at 2.804, 1 Si at 2.846", "bader_charge_e": -0.62}, {"element": "Ti", "height_ang": 1.09, "neighbours_ang": "2 Si at 2.551, 2 Si at 2.574, 2 Si at 2.710, 2 Si at 2.740, 2 Si at 2.804", "bader_charge_e": 1.25}, {"element": "Ti", "height_ang": 3.2, "neighbours_ang": "2 Si at 2.562, 2 Si at 2.569, 2 Si at 2.720, 2 Si at 2.759, 2 Si at 2.775", "bader_charge_e": 1.25}, {"element": "Si", "height_ang": 3.21, "neighbours_ang": "1 Si at 2.511, 1 Si at 2.539, 1 Ti at 2.551, 1 Ti at 2.558, 1 Si at 2.679, 1 Ti at 2.720, 1 Si at 2.749, 1 Ti at 2.759, 1 Ti at 2.775, 1 Si at 2.826", "bader_charge_e": -0.63}, {"element": "Si", "height_ang": 5.35, "neighbours_ang": "1 Si at 2.518, 1 Si at 2.539, 1 Ti at 2.554, 1 Ti at 2.562, 1 Si at 2.656, 1 Ti at 2.727, 1 Ti at 2.740, 1 Si at 2.786, 1 Ti at 2.786, 1 Si at 2.812", "bader_charge_e": -0.62}, {"element": "Ti", "height_ang": 5.37, "neighbours_ang": "2 Si at 2.537, 2 Si at 2.558, 2 Si at 2.727, 2 Si at 2.740, 2 Si at 2.786", "bader_charge_e": 1.25}]}, "starts_on_the_coarser_mesh_r2SCAN": [{"start": "the ideal structure", "atoms": 36, "energy_mJ_per_m2": 190, "sideways_move_from_the_ideal_ang": 0.0, "ended": "as the one given"}, {"start": "the potential's lowest", "atoms": 36, "energy_mJ_per_m2": 190, "sideways_move_from_the_ideal_ang": 0.0}, {"start": "a shake of the best", "atoms": 36, "energy_mJ_per_m2": 189, "sideways_move_from_the_ideal_ang": 0.0}], "perfect_crystal_r2SCAN": {"space_group": "Fddd (70)", "unstrained_cell_to_which_the_indices_refer": {"a_ang": 8.228, "b_ang": 4.778, "c_ang": 8.523, "alpha": 90.0, "beta": 90.0, "gamma": 90.0}, "bulk_modulus_at_fixed_shape_and_sites_GPa": 151, "atoms": [{"element": "Ti", "neighbours_ang": "4 Si at 2.547, 4 Si at 2.738, 2 Si at 2.777", "bader_charge_e": 1.25}, {"element": "Si", "neighbours_ang": "2 Si at 2.519, 2 Ti at 2.547, 1 Si at 2.673, 2 Ti at 2.738, 1 Ti at 2.777, 2 Si at 2.790", "bader_charge_e": -0.62}]}, "structure_r2SCAN": {"space_group": "C2/c (15)", "cell_ang": [[4.757, 0.0, 0.0], [2.358, 4.132, 0.0], [-1.179, -2.066, 25.653]], "atoms_ang": ["Ti 3.558 2.066 1.025", "Si 1.156 0.673 1.022", "Si 5.959 3.460 1.022", "Ti 2.379 0.000 3.151", "Si 4.779 1.393 3.156", "Si 2.336 2.739 3.156", "Ti 0.000 0.000 5.287", "Si 4.714 2.742 5.283", "Si 2.401 1.390 5.283", "Ti 1.179 2.066 7.401", "Si 3.592 3.459 7.420", "Si 3.523 0.673 7.420", "Ti 3.558 2.066 9.570", "Si 1.147 0.692 9.558", "Si 3.610 -0.692 9.558", "Ti 2.379 0.000 11.683", "Si 4.775 1.329 11.709", "Si 2.340 2.803 11.709", "Ti 1.179 2.066 13.885", "Si 3.540 0.737 13.859", "Si 1.217 -0.737 13.859", "Ti 0.000 0.000 15.998", "Si 2.411 1.374 16.009", "Si 4.705 2.758 16.009", "Ti 2.379 0.000 18.166", "Si -0.034 -1.393 18.148", "Si 4.792 1.393 18.148", "Ti 3.558 2.066 20.281", "Si 3.601 -0.676 20.285", "Si 1.157 0.676 20.285", "Ti 1.179 2.066 22.417", "Si 3.536 0.673 22.412", "Si 1.221 -0.673 22.412", "Ti 0.000 0.000 24.543", "Si 2.402 1.393 24.546", "Si 2.356 -1.393 24.546"]}, "run_times": ["r²SCAN relaxation of the perfect crystal, in the DFT code (6 atoms): 77 s on 8 vCPUs (AMD EPYC).", "a search of a boundary's structures on the learned potential PET-MAD (36 atoms): 45 s on 16 vCPUs (AMD EPYC).", "r²SCAN relaxation of a fault, with single points of it and of the perfect crystal, in the DFT code (36 atoms): 435 s on 16 vCPUs (AMD EPYC).", "PBEsol search for the perfect crystal's volume, in the DFT code (6 atoms): 32 s on 8 vCPUs (AMD EPYC).", "PBEsol single points on r²SCAN's structures, in the DFT code (36 atoms): 100 s on 16 vCPUs (AMD EPYC).", "RPBE search for the perfect crystal's volume, in the DFT code (6 atoms): 28 s on 8 vCPUs (AMD EPYC).", "RPBE single points on r²SCAN's structures, in the DFT code (36 atoms): 108 s on 16 vCPUs (AMD EPYC).", "LDA search for the perfect crystal's volume, in the DFT code (6 atoms): 19 s on 8 vCPUs (AMD EPYC).", "LDA single points on r²SCAN's structures, in the DFT code (36 atoms): 95 s on 16 vCPUs (AMD EPYC)."]}